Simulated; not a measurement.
{"material": "amorphous Ti₅₆Zr₃₅Al₉ oxide", "nominal_atomic_percent": {"Al": 3.05, "O": 66.16, "Ti": 18.95, "Zr": 11.84}, "how_its_cells_were_made": "The learned potential PET-MAD-S 1.6 cooled 6 melts of about 100 atoms (starting temperature 3300 to 3700 K) at 72 to 82 K/ps, with its pressure corrected to DFT's, to 45% of their starting temperature, and then to 300 K in a few ps. VASP, in r²SCAN+rVV10 without spin, then relaxed each glass's atoms and volume at 0 K. Springs kept the hot anions from pairing. So fast a quench leaves more disorder than a real glass has, and the composition may really crystallise or unmix.", "cell": "Number 3 of 6. One cell's values scatter about the glass's.", "atoms_in_the_cell": {"Al": 4, "O": 68, "Ti": 19, "Zr": 12}, "structure": {"method": "A learned potential's quench, last relaxed in r²SCAN+rVV10 by our DFT code.", "cubic_cell_side_angstrom": 10.744, "positions_angstrom": {"Al": [[7.07, 2.82, 9.62], [0.56, 0.06, 1.21], [9.04, 1.69, 7.11], [4.76, 10.44, 5.14]], "O": [[4.45, 10.53, 8.14], [3.85, 4.76, 8.59], [2.47, 3.09, 6.4], [5.45, 4.49, 3.21], [7.94, 7.67, 7.8], [4.68, 4.27, 0.74], [9.55, 0.06, 7.51], [6.09, 0.09, 3.94], [7.16, 2.44, 3.1], [6.92, 2.64, 0.65], [5.89, 6.94, 9.2], [3.15, 0.39, 5.72], [5.94, 9.66, 10.66], [1.37, 3.12, 3.86], [5.85, 6.13, 6.34], [3.51, 8.76, 9.51], [0.75, 3.56, 9.15], [5.21, 6.68, 3.94], [10.05, 9.6, 1.54], [1.08, 8.92, 4.36], [0.75, 0.92, 5.26], [8.87, 3.21, 10.2], [2.91, 4.71, 2.78], [4.73, 8.82, 6.04], [1.93, 9.31, 7.32], [3.44, 6.38, 0.01], [1.02, 5.53, 6.91], [7.78, 5.71, 3.48], [5.88, 6.4, 1.16], [9.92, 4.41, 4.62], [4.72, 1.0, 1.29], [8.08, 5.11, 6.11], [3.13, 1.84, 9.63], [10.63, 5.51, 0.49], [10.2, 2.97, 6.67], [10.38, 8.46, 7.33], [9.25, 7.54, 2.62], [3.75, 4.98, 5.56], [3.37, 7.3, 2.31], [3.16, 7.01, 7.23], [1.06, 0.99, 8.2], [5.69, 0.92, 6.16], [8.45, 1.63, 5.42], [0.62, 6.07, 3.13], [8.16, 7.23, 0.31], [1.62, 10.66, 10.49], [3.78, 9.86, 3.68], [4.18, 2.31, 3.76], [8.52, 9.32, 5.13], [6.22, 3.46, 5.45], [0.99, 8.09, 9.87], [1.23, 8.14, 1.56], [1.71, 2.93, 0.84], [7.56, 0.09, 1.71], [2.6, 7.09, 4.85], [9.29, 5.27, 8.31], [3.69, 9.45, 1.07], [9.54, 0.84, 3.15], [9.93, 3.26, 2.37], [6.48, 4.45, 9.23], [7.18, 9.96, 8.04], [5.71, 1.54, 9.48], [7.63, 2.07, 8.05], [9.33, 9.13, 9.79], [10.1, 6.79, 5.49], [10.35, 1.27, 0.35], [1.54, 0.42, 2.59], [6.85, 8.54, 2.65]], "Ti": [[3.64, 8.86, 7.74], [1.8, 7.51, 3.2], [6.74, 1.81, 4.76], [4.46, 5.75, 2.2], [1.44, 2.0, 10.02], [2.81, 4.84, 7.16], [10.09, 4.44, 9.78], [8.69, 9.19, 6.89], [7.38, 6.94, 2.04], [2.05, 10.51, 4.12], [1.88, 1.37, 6.63], [2.73, 8.04, 0.35], [4.38, 7.02, 5.5], [9.94, 4.82, 6.49], [9.63, 6.15, 3.92], [6.45, 5.1, 4.81], [3.13, 3.59, 4.32], [6.14, 0.7, 7.93], [4.88, 5.46, 9.99]], "Zr": [[8.67, 1.88, 1.4], [10.19, 7.8, 0.48], [5.4, 2.8, 1.95], [7.22, 8.55, 9.67], [5.43, 10.02, 2.09], [8.65, 9.73, 3.04], [7.22, 5.81, 7.86], [0.96, 4.22, 2.03], [10.23, 2.35, 4.31], [4.05, 0.12, 10.2], [1.19, 7.57, 6.34], [0.31, 9.82, 8.79]]}}, "density": {"method": "The volume that VASP's r²SCAN+rVV10 gave after the learned potential's quench.", "known_error": "It was 4% from the measured density (root mean square) in 45 oxide glasses and dense films.", "g_per_cm3": 4.28}, "thermal_conductivity": {"method": "Calculated by the harmonic theory of Allen and Feldman, in r²SCAN+rVV10 without spin, by our plane-wave PAW DFT code. That relaxed the cell's atoms again at its volume, to 0.003 eV/Å, and found its force constants by perturbation theory, at 500 eV and Γ. They were interpolated to 4×4×4 wavevectors, with the long-ranged forces of the Born charges. A mode's diffusivity sums its couplings to the others by the heat flux, and we gave that sum's delta function a Gaussian's standard deviation of 1.2 meV, which is four spacings of the lower half of the modes. The modes have Bose–Einstein statistics, and the structure is frozen at every temperature. Anharmonicity, the long free paths of sound waves, any electrons' heat and a film's interfaces are left out.", "known_error": "It usually reads low, and it failed its check on films. For about 55 bulk oxide glasses at room temperature, it gave a median 0.8 of the measured value, and 0.65 to 1.1 for eight in ten. About a quarter of those were measured as diffusivities, which we multiplied by our own heat capacities. For 19 oxide and nitride films the median was 0.8 too, but that range was 0.5 to 1.6, and it predicted the changes between one laboratory's films no better than assuming none. In–Zn and In–Ga–Zn oxides read 0.45 to 0.75, and no oxide of Hf or Zr could be checked. Other temperatures are nearly unchecked, and the cold values can be much lower still, as Si₃N₄'s was at 100 K.", "at_300_k_w_per_m_k": 1.09, "along_x_y_and_z_at_300_k_w_per_m_k": [1.12, 1.06, 1.09], "by_temperature_w_per_m_k": {"100 K": 0.492, "150 K": 0.719, "200 K": 0.884, "250 K": 1.0, "300 K": 1.09, "400 K": 1.2, "500 K": 1.26, "600 K": 1.3}}, "dielectric_response": {"method": "Perturbation theory in r²SCAN+rVV10 by our DFT code, on a shifted 2×2×2 mesh, with the ions' part from the harmonic modes at Γ. One soft mode can dominate that part in a cell.", "known_error": "These weren't themselves checked against measurements. In 356 oxide cells both constants were a median 2% above those of a method in VASP, whose static constant erred by about 25% against measured oxides. That one was 1.6 to 1.8 times too high for five of nine films with much La or Zr, and only 0.4 to 0.6 of the four highest measured constants, those of Nb₂O₅, SrTa₂O₆, LaLuO₃ and a bismuth borate.", "electronic_dielectric_constant": 4.78, "static_dielectric_constant": 21.3, "mean_born_charges_e": {"Al": 3.2, "O": -2.5, "Ti": 4.92, "Zr": 5.32}}, "run_times": ["r²SCAN+rVV10 relaxation, perturbation theory with a field and Allen–Feldman sums in our DFT code (103 atoms): 716 s on 16 vCPUs (Intel Xeon)."]}